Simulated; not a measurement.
{"formula": "TiPdSn", "space_group": "P6_3/mmc", "property": "magnetic ground state among collinear orders", "method": {"name": "r²SCAN", "program": "dft", "known_error": "On metals with no moment on V to Ni or in an f shell in our tests, it told rightly whether a magnet has a net moment or is an antiferromagnet in 4 of 7, gave moments to 7 of 18 that have no magnetic order, and made weak magnets' moments several times too large. Its competing phases and elements may have used any of our builds. Put on one zero, their energies agreed within 0.13 meV per atom in nine of ten, but about one magnetic run in fifty ended in another state."}, "notes": ["The moments are spins alone, and a site's is that within a sphere whose radius is about 0.4 of its atom's shortest bond.", "The values with spin–orbit coupling rest on a further run, with no atom moved and the spins started along c. All the others leave it out.", "r²SCAN can give a metal moments that are too large, or that the real one lacks, and can choose the wrong order."], "caution": "Some of these results are doubtful; see the notes after them.", "structure": {"cell": {"a": 4.572, "c": 5.87}, "sites": [["Ti", "2a", 0, 0, 0], ["Pd", "2c", "1/3", "2/3", 0.25], ["Sn", "2d", "1/3", "2/3", 0.75]], "relaxed_in": "r²SCAN", "starting_structure": "a calculated one from the Alexandria database"}, "values": {"magnetic_order": "antiferromagnetic", "kind_of_order_is_decided_in_this_method": true, "net_moment_μB_per_formula_unit": 0.0, "site_moments_μB": {"Ti": [0.99, -0.99]}, "with_spin_orbit": {"sizes_of_spin_moments_μB": {"Ti": 0.97}}, "without_it_on_the_same_k_points": {"sizes_of_spin_moments_μB": {"Ti": 0.97}}, "list_of_orders": [{"order": "the ground state's order (spins opposed in none of the Ti–Ti pairs at 2.93 Å and 2/3 at 4.56 Å)", "energy_meV_per_magnetic_atom": -20}, {"order": "spins opposed in all of the Ti–Ti pairs at 2.93 Å and 2/3 at 4.56 Å (0.8 μB on Ti)", "energy_meV_per_magnetic_atom": -1.5}, {"order": "parallel spins (0.8 μB on Ti)", "energy_meV_per_magnetic_atom": 0}, {"order": "spins opposed in all of the Ti–Ti pairs at 2.93 Å and none at 4.56 Å (0.6 μB on Ti)", "energy_meV_per_magnetic_atom": 10.9}]}, "ground_state": {"method": "r²SCAN", "program": "dft", "energy_above_hull_meV_per_atom": 92}, "notes_on_the_results": {"notes": ["By their coarse meshes of k-points, the list's energies can be several meV off.", "The crystal lies 92 meV per atom above another structure of this formula, one from the Materials Project in space group F-43m.", "Spins are parallel out to 2.93 Å, and opposed in 2/3 of the Ti–Ti pairs at 4.57 Å and in 2/3 at 5.43 Å. The spins form alternating (100) layers, 4.0 Å apart.", "This is the lowest state found from seven collinear starts. The list's distances and energies, per Ti, are from rougher runs with fewer k-points, on the structure relaxed from parallel spins. With the two compared states relaxed and with the full k-points, this state lies 19.6 meV per Ti below parallel spins. The list leaves out further states, from +16.0 up.", "By our own fit to the orders' energies, the couplings compete. So a non-collinear order, which this search leaves out, may be lower.", "In its magnetic order, a distortion strains the crystal by up to 0.6% and shifts atoms by up to 0.01 Å, which is averaged out in the structure that is given."]}}